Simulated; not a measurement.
{"material": "amorphous SiO₂/largely crystalline HfO₂ with an oxide layer of 75% Y and 25% Gd", "family": "dipole layers between amorphous silica and largely crystalline hafnia", "design": {"dopant": "Y", "codopant": "Gd", "share": 25}, "added_cations_1e14_per_cm2": {"Gd": 1.81, "Y": 5.44}, "method": "Learned potentials made this structure. NEP89 quenched the two films, and PET-MAD relaxed them, and then, with every mass set to 25 u, melted the middle of the stack at 5000 K, held it at 3200 K for 4.5 ps, cooled it to 1400 K in 9 ps and then to 100 K, and relaxed it. r²SCAN in VASP at 420 eV (PAW, Γ point, dipole correction) then relaxed it for up to 12 steps, towards 0.12 eV/Å. Atoms tagged 0 stayed where the potentials put them, and those tagged 2 moved as one body. A threshold shift is the vacuum step of a blank, which is the same stack with a layer of HfO₂, less this stack's. The learned potential is poor for open 4f shells, so it melted Y in place of Gd, and only the DFT relaxation tells the two apart. There Gd is trivalent, with its 4f electrons held in the core, so their levels are left out of the gap. Our DFT code has no PAW file of Eu, Gd or Yb with 4f in the core, so VASP calculated these cells. The undoped ones are our DFT code's.", "check_against_measurements": "This method missed its check: for six elements, differences between mean shifts were 0.32 V off, where 0.25 was allowed and predicting no change gives 0.44. That supports a large change's direction, and not its size. The other quantities are unchecked. Measured with Gd alone, in other stacks: about −0.35 V from a cap of unknown dose, though +0.11 V without the gate's silicon overlayer (Caraveo-Frescas et al., Applied Physics Letters, 2012). Measured with Y alone, in other stacks: −0.14 V for 0.1 nm of its oxide, and −0.22 V for 0.7 nm (Zheng et al., IEEE Transactions on Electron Devices, 2022).", "limits": "There is no silicon channel, gate metal or fixed charge, and the layer was put at the interface by hand. The potentials have no explicit long-range electrostatics. PET-MAD's energies favour large dipoles more than r²SCAN's do, so it probably exaggerates differences between layers. The slab's free faces can set its gap. The melt's height is fixed by an assumed volume for each oxide, which the added thickness mostly repeats.", "note": "This is one small glass. Its step scatters from glass to glass by 0.6 to 1.2 V, depending on the layer, so only the mean of many is a prediction. A state's shares are of its weight inside VASP's PAW spheres, and another division would give other shares.", "zero_of_the_shifts": "The blank only adds HfO₂ to HfO₂, which should shift nothing, yet its vacuum step lies 0.26 ± 0.05 V from that of the stack with no layer, for an unknown cause. So the zero of these shifts is unsure by about that much, and those from the blank were mostly more negative than the measured ones.", "threshold_shift_of_all_cells_V": {"mean": -0.417, "standard_error": 0.066, "cells": 128, "mean_from_the_stack_with_no_layer": -0.152}, "r2SCAN": {"vacuum_step_hafnia_less_silica_eV": -0.564, "slab_gap_eV": 3.782, "highest_filled_state_shares": {"Si": 0.0, "O": 0.87, "Hf": 0.02, "Y": 0.06, "Gd": 0.05}, "lowest_empty_state_shares": {"Si": 0.13, "O": 0.34, "Hf": 0.17, "Y": 0.27, "Gd": 0.09}, "threshold_shift_V": -0.915, "largest_force_left_eV_per_angstrom": 0.115, "dopants": {"Gd": {"effective_coordination_number": 4.86, "oxygen_bond_angstrom": 2.251, "share_of_its_oxygens_on_Si": 0.27, "share_of_its_oxygens_on_Hf": 0.73}, "Y": {"effective_coordination_number": 5.08, "oxygen_bond_angstrom": 2.284, "share_of_its_oxygens_on_Si": 0.48, "share_of_its_oxygens_on_Hf": 0.59}}, "Si_O_Si_bridges": 41, "oxygens_on_one_Si": 14, "O_O_bonds": 0}, "structure_from_the_learned_potentials": {"cell_angstrom": [10.5, 10.5, 29.0], "elements": "Si O Si O O O O O O Si O O Si O O O Si O O O Si O O O Si O O O O O Si O Si Si Si Si Si Si O O O O O Si Si O O O Si O O Si O Si Si O O Si O Si O O O O Si O O O O O Si O O Hf O O O O O O O O Hf Hf O Hf O O Hf O O O O O O O O O Hf Hf Hf Hf Hf Hf Hf O Hf O O O O O Hf Hf Hf Hf O O O Hf O O O Hf O O O Hf O O O O O Hf Hf O O O O Hf O Hf O O O Y Y Y O O O O O O O O O Y O Y Y O Gd Gd", "tags": "00101001100001000111111100000101000011100011011011010110011001000110111021122122111211212121211222121211122111121121221122221122221212211212122111111111111111111111", "positions_angstrom": [[4.132, 8.754, 5.815], [2.688, 8.373, 5.113], [1.621, 9.286, 11.52], [7.721, 10.191, 6.176], [7.789, 9.659, 11.678], [3.812, 10.216, 6.422], [1.936, 1.716, 5.933], [7.258, 2.907, 10.299], [5.971, 1.167, 12.218], [5.612, 3.394, 6.526], [0.353, 2.418, 8.023], [10.269, 0.332, 6.529], [8.254, 7.881, 8.35], [9.764, 3.143, 10.133], [8.756, 3.938, 7.785], [3.432, 5.638, 8.233], [9.342, 2.672, 8.616], [1.893, 1.995, 10.606], [3.066, 8.68, 12.02], [6.09, 5.225, 10.189], [4.17, 7.927, 11.099], [4.708, 3.059, 10.679], [3.882, 0.371, 15.562], [1.338, 0.1, 12.478], [0.407, 1.832, 6.484], [3.043, 1.366, 8.202], [9.001, 9.326, 8.333], [4.945, 4.82, 6.103], [0.233, 7.231, 5.434], [1.49, 6.111, 9.791], [9.237, 6.753, 5.873], [3.537, 7.852, 9.633], [8.638, 3.799, 6.158], [2.546, 6.866, 8.858], [3.883, 5.871, 6.678], [1.753, 7.31, 5.96], [0.293, 6.638, 12.493], [7.176, 3.136, 15.459], [4.033, 0.572, 10.531], [9.83, 2.774, 5.657], [2.514, 5.866, 5.783], [5.71, 3.415, 8.131], [6.968, 10.179, 14.117], [1.794, 1.65, 12.254], [7.04, 8.724, 5.957], [7.102, 4.632, 16.293], [3.387, 1.92, 12.719], [8.46, 1.379, 8.138], [5.967, 3.626, 9.737], [0.515, 8.116, 11.712], [4.424, 7.41, 6.703], [7.121, 8.319, 11.128], [5.634, 8.903, 5.152], [6.005, 5.786, 11.713], [7.316, 0.356, 12.702], [9.16, 6.843, 7.496], [8.917, 5.226, 5.445], [2.664, 0.816, 9.684], [7.898, 7.616, 9.891], [3.354, 1.25, 6.634], [6.888, 8.104, 7.478], [7.017, 7.058, 12.181], [7.098, 3.296, 5.861], [4.581, 2.198, 6.122], [8.854, 0.055, 7.288], [0.752, 2.665, 12.9], [8.57, 1.362, 12.807], [1.863, 7.658, 7.58], [5.569, 8.692, 10.859], [4.51, 6.482, 11.824], [4.612, 1.691, 11.569], [8.114, 7.74, 5.21], [9.171, 1.506, 23.833], [3.644, 10.249, 19.771], [8.125, 5.022, 20.23], [6.362, 1.504, 23.883], [9.172, 5.008, 23.83], [5.645, 2.935, 15.042], [1.432, 3.255, 22.071], [3.927, 8.504, 23.834], [5.067, 1.176, 19.438], [0.776, 3.384, 18.334], [10.316, 7.951, 15.6], [10.466, 10.253, 23.46], [5.782, 3.606, 18.85], [4.012, 3.048, 19.595], [3.922, 1.511, 23.829], [3.079, 7.032, 17.881], [7.799, 1.506, 22.36], [5.73, 6.416, 18.868], [3.963, 6.754, 21.874], [5.975, 8.917, 16.8], [9.178, 8.507, 23.834], [10.448, 1.196, 19.171], [4.763, 6.843, 14.784], [3.919, 5.008, 23.834], [6.361, 5.004, 23.884], [3.957, 3.262, 21.874], [7.162, 4.99, 18.404], [5.216, 6.755, 23.46], [7.631, 9.788, 15.911], [2.551, 5.006, 22.358], [9.777, 3.393, 19.696], [9.514, 6.872, 19.759], [3.887, 6.924, 19.64], [6.682, 3.255, 22.07], [10.469, 6.755, 23.455], [8.42, 3.426, 14.417], [10.107, 6.958, 13.912], [8.089, 1.451, 20.266], [7.943, 10.045, 18.122], [9.208, 3.254, 21.876], [2.876, 6.344, 14.429], [1.546, 1.567, 17.913], [7.799, 5.006, 22.36], [6.727, 8.25, 18.592], [9.211, 10.254, 21.876], [1.112, 5.006, 23.881], [7.707, 1.685, 16.176], [9.289, 10.19, 19.767], [1.112, 1.504, 23.887], [6.368, 8.507, 23.885], [6.685, 10.254, 22.068], [5.211, 3.256, 23.458], [0.175, 5.296, 19.699], [5.033, 8.796, 19.447], [6.687, 6.756, 22.073], [5.219, 10.254, 23.458], [1.435, 10.256, 22.072], [3.962, 10.252, 21.877], [7.905, 8.499, 20.27], [9.212, 6.757, 21.874], [3.154, 4.968, 19.922], [2.554, 8.506, 22.36], [2.548, 1.506, 22.36], [2.611, 1.564, 20.19], [0.116, 6.752, 17.066], [1.438, 6.757, 22.066], [8.155, 7.857, 15.542], [10.462, 3.254, 23.46], [8.17, 6.808, 18.227], [7.804, 8.506, 22.361], [1.118, 8.504, 23.883], [2.705, 8.472, 20.326], [6.523, 4.756, 12.824], [1.642, 5.341, 17.706], [9.884, 1.652, 14.758], [8.429, 3.485, 12.032], [8.45, 3.369, 18.271], [9.679, 9.984, 15.596], [10.426, 8.601, 19.544], [3.264, 2.74, 17.736], [1.773, 5.932, 12.708], [2.531, 4.853, 15.595], [1.183, 1.764, 15.978], [1.957, 7.933, 15.203], [1.759, 9.972, 10.001], [3.687, 9.017, 16.43], [2.632, 10.268, 18.039], [6.819, 6.269, 14.705], [1.037, 4.323, 10.78], [9.922, 5.443, 11.776], [3.583, 2.386, 15.423], [6.953, 1.677, 18.474]]}, "structure_after_r2SCAN": {"cell_angstrom": [10.5, 10.5, 29.0], "elements": "Si O Si O O O O O O Si O O Si O O O Si O O O Si O O O Si O O O O O Si O Si Si Si Si Si Si O O O O O Si Si O O O Si O O Si O Si Si O O Si O Si O O O O Si O O O O O Si O O Hf O O O O O O O O Hf Hf O Hf O O Hf O O O O O O O O O Hf Hf Hf Hf Hf Hf Hf O Hf O O O O O Hf Hf Hf Hf O O O Hf O O O Hf O O O Hf O O O O O Hf Hf O O O O Hf O Hf O O O Y Y Y O O O O O O O O O Y O Y Y O Gd Gd", "tags": "00101001100001000111111100000101000011100011011011010110011001000110111021122122111211212121211222121211122111121121221122221122221212211212122111111111111111111111", "positions_angstrom": [[4.132, 8.754, 5.815], [2.688, 8.373, 5.113], [1.653, 9.328, 11.514], [7.721, 10.191, 6.176], [7.877, 9.757, 11.442], [3.812, 10.216, 6.422], [1.936, 1.716, 5.933], [7.33, 3.005, 10.205], [6.095, 1.232, 12.062], [5.612, 3.394, 6.526], [0.353, 2.418, 8.023], [10.269, 0.332, 6.529], [8.254, 7.881, 8.35], [9.824, 3.144, 10.112], [8.756, 3.938, 7.785], [3.432, 5.638, 8.233], [9.342, 2.672, 8.616], [1.959, 2.014, 10.561], [3.108, 8.723, 12.001], [6.093, 5.308, 10.148], [4.201, 7.974, 11.07], [4.762, 3.117, 10.642], [4.156, 0.44, 15.237], [1.407, 0.161, 12.461], [0.407, 1.832, 6.484], [3.043, 1.366, 8.202], [9.001, 9.326, 8.333], [4.945, 4.82, 6.103], [0.233, 7.231, 5.434], [1.466, 6.135, 9.759], [9.237, 6.753, 5.873], [3.552, 7.849, 9.619], [8.638, 3.799, 6.158], [2.546, 6.866, 8.858], [3.883, 5.871, 6.678], [1.753, 7.31, 5.96], [0.344, 6.651, 12.401], [7.372, 3.27, 15.19], [4.099, 0.595, 10.476], [9.83, 2.774, 5.657], [2.514, 5.866, 5.783], [5.71, 3.415, 8.131], [7.113, 10.176, 13.879], [1.89, 1.698, 12.205], [7.04, 8.724, 5.957], [7.238, 4.765, 16.004], [3.488, 1.949, 12.638], [8.46, 1.379, 8.138], [6.007, 3.699, 9.705], [0.549, 8.164, 11.68], [4.424, 7.41, 6.703], [7.156, 8.393, 11.061], [5.634, 8.903, 5.152], [6.055, 5.867, 11.678], [7.454, 0.435, 12.516], [9.16, 6.843, 7.496], [8.917, 5.226, 5.445], [2.704, 0.816, 9.671], [7.903, 7.585, 9.874], [3.354, 1.25, 6.634], [6.888, 8.104, 7.478], [7.04, 7.172, 12.16], [7.098, 3.296, 5.861], [4.581, 2.198, 6.122], [8.854, 0.055, 7.288], [0.889, 2.769, 12.814], [8.696, 1.442, 12.642], [1.863, 7.658, 7.58], [5.594, 8.738, 10.809], [4.54, 6.537, 11.827], [4.702, 1.724, 11.486], [8.114, 7.74, 5.21], [9.393, 1.646, 23.45], [3.859, 10.379, 19.411], [8.342, 5.15, 19.874], [6.584, 1.644, 23.5], [9.394, 5.149, 23.447], [5.861, 2.99, 14.767], [1.654, 3.395, 21.688], [4.149, 8.645, 23.451], [5.247, 1.347, 19.146], [0.968, 3.496, 18.017], [10.495, 8.055, 15.439], [10.688, 10.393, 23.076], [5.966, 3.77, 18.556], [4.212, 3.194, 19.272], [4.144, 1.651, 23.446], [3.3, 7.159, 17.539], [8.022, 1.646, 21.977], [5.929, 6.556, 18.536], [4.185, 6.894, 21.491], [6.204, 8.979, 16.474], [9.4, 8.647, 23.45], [10.644, 1.302, 18.82], [4.86, 7.105, 14.622], [4.141, 5.149, 23.451], [6.583, 5.144, 23.501], [4.179, 3.402, 21.491], [7.35, 5.122, 18.103], [5.438, 6.895, 23.076], [7.847, 9.925, 15.666], [2.773, 5.147, 21.975], [9.96, 3.527, 19.348], [9.757, 7.006, 19.346], [4.101, 7.075, 19.289], [6.904, 3.396, 21.687], [10.691, 6.896, 23.072], [8.655, 3.56, 14.213], [10.205, 6.933, 13.84], [8.322, 1.609, 19.904], [8.13, 10.17, 17.801], [9.43, 3.394, 21.493], [3.034, 6.466, 14.155], [1.767, 1.685, 17.658], [8.021, 5.146, 21.976], [6.932, 8.36, 18.27], [9.433, 10.394, 21.492], [1.335, 5.146, 23.498], [7.917, 1.793, 15.873], [9.491, 10.312, 19.418], [1.334, 1.644, 23.504], [6.59, 8.647, 23.502], [6.908, 10.395, 21.684], [5.434, 3.396, 23.074], [0.375, 5.403, 19.392], [5.248, 8.943, 19.096], [6.909, 6.897, 21.69], [5.441, 10.394, 23.075], [1.657, 10.396, 21.688], [4.184, 10.392, 21.494], [8.14, 8.625, 19.902], [9.434, 6.897, 21.49], [3.342, 5.123, 19.564], [2.776, 8.647, 21.977], [2.77, 1.646, 21.977], [2.796, 1.691, 19.821], [0.309, 6.921, 16.956], [1.66, 6.897, 21.682], [8.383, 8.003, 15.362], [10.684, 3.394, 23.077], [8.346, 6.916, 17.881], [8.026, 8.646, 21.978], [1.341, 8.644, 23.5], [2.922, 8.618, 19.953], [6.615, 4.854, 12.768], [1.875, 5.435, 17.449], [10.076, 1.76, 14.583], [8.504, 3.599, 11.947], [8.646, 3.522, 17.91], [9.883, 10.093, 15.347], [10.639, 8.753, 19.194], [3.459, 2.892, 17.432], [1.83, 5.947, 12.534], [2.726, 4.996, 15.32], [1.409, 1.837, 15.719], [2.068, 8.013, 14.918], [1.799, 9.984, 9.99], [3.919, 9.074, 16.067], [2.876, 10.412, 17.684], [6.941, 6.538, 14.593], [1.086, 4.33, 10.74], [9.951, 5.482, 11.675], [3.769, 2.47, 15.155], [7.126, 1.81, 18.14]]}, "run_times": ["melt and quench of 2 cells with the learned potential PET-MAD, 64 runs (164 atoms): 2,762 to 4,802 s each on 4 vCPUs (AMD EPYC, Intel Xeon).", "r²SCAN relaxation in VASP, 128 runs (164 atoms): 996 to 7,577 s each on 16 vCPUs (AMD EPYC, Intel Xeon).", "HSE06 single point in VASP, 4 runs (164 atoms): 1,537 to 2,194 s each on 16 vCPUs (AMD EPYC, Intel Xeon)."]}